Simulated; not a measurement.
{"formula": "Ag3Ga2AlSe6", "space_group": "I-4", "property": "vacancy", "of": {"defect": "Al vacancy", "charge": 0}, "method": {"name": "r²SCAN supercell, relaxed in a fixed cell", "program": "dft", "known_error": "In 25 pure metals the vacancy's energy was 0.3 eV from the measured one on average and up to 1.1 eV off, and five vacancies other than O's in compounds with a gap were 0.2 to 1.1 eV too low; no alloy or metallic compound was checked, and of magnetic compounds only two oxides, whose O vacancies were 0.3 and 0.9 eV too high."}, "notes": ["It is in a supercell of 120 atoms that repeats every 13.4 Å.", "In the compound the chemical potential of Al is at most its element's, and wherever it is lower, the vacancy costs less by as much.", "Only the neutral defect was calculated, though in a crystal with a gap a charged one may cost less.", "The remaining notes are on the crystal's structure and ground state.", "r²SCAN puts Cu's and Ag's filled d levels too high, so such a compound's gap is typically 0.6 to 1.1 eV too narrow, and can close."], "structure": {"cell": {"a": 6.013, "c": 32.902}, "sites": [["Ag", "2a", 0, 0, 0], ["Ag", "2c", 0, 0.5, 0.25], ["Ag", "4e", 0, 0, 0.3341], ["Ag", "4f", 0, 0.5, 0.5832], ["Ga", "2b", 0, 0, 0.5], ["Ga", "2d", 0, 0.5, 0.75], ["Ga", "4e", 0, 0, 0.1667], ["Al", "4f", 0, 0.5, 0.0832], ["Se", "8g", 0.2147, 0.2506, 0.1244], ["Se", "8g", 0.2151, 0.251, 0.4581], ["Se", "8g", 0.2182, 0.2505, 0.7918]], "relaxed_in": "r²SCAN", "starting_structure": "a guess, made by putting other elements into another crystal's structure, and relaxing or resizing it with learned potentials"}, "values": {"formation_energy_with_its_atom_put_in_its_element_eV": 4.71, "the_same_with_no_atom_moved_eV": 5.13, "element_as": "fcc Al (space group Fm-3m)", "change_of_net_moment_muB": 1.0}, "ground_state": {"method": "r²SCAN", "program": "dft", "energy_above_hull_meV_per_atom": 0, "magnetic_order": "none"}, "notes_on_the_results": {"notes": ["Relaxing moves the nearest atoms: 4 Se by 0.23 to 0.49 Å inwards. The distances that shorten by 0.4 Å or more, to under 3.6 Å, are 1 Se–Se from 3.96 to 2.44 Å, 4 Ag–Ag from 4.06 to 3.55 Å and 3 Se–Se from 3.92 to 3.46 Å.", "The crystal's gap in r²SCAN is 1.13 eV, and the vacancy leaves 1.0 empty states about 0.2 eV above the valence band.", "A learned potential (PET-OMat) gave DFT its first guess, and found no other low minimum by pushing the atoms around this vacancy. Six further starting structures for DFT had a new bond between two of the vacancy's anions, or one anion moved into the empty site. One of the first kind gave the lowest form. Also relaxed: the same site from its first guess, 0.06 eV higher (its largest move is Se's 0.25 Å); the same site from a starting structure with bonded anions, 0.39 eV higher (its largest move is Se's 1.28 Å and its shortest new contact is Se–Se at 2.42 Å)."]}, "run_times": {"this_property": ["The learned potential PET-OMat, relaxations of a supercell with a vacancy (119 atoms, 1 defect position): 80 s on 16 vCPUs (AMD EPYC).", "r²SCAN relaxation in a fixed cell, 15 runs (4 k-points): from 91 s (119 atoms, 6 steps) to 5.5 min (119 atoms, 15 steps) on 16 vCPUs (AMD EPYC), summing to 53 min.", "r²SCAN single point, 20 runs (119 atoms, spin-polarised): from 1.9 min (4 k-points) to 4.6 min (9 k-points) on 16 vCPUs (AMD EPYC), summing to 52 min.", "r²SCAN single point, 2 runs (24 atoms): 25 s (20 k-points) and 43 s (45 k-points) on 4 vCPUs (AMD EPYC).", "Together these used 28 vCPU-hours.", "Its runs, timed or not, include those on the perfect crystal, but not any shared ones behind its element's energy."]}}